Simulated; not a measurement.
{"material": "amorphous Ga₀.₉Sc₀.₁O₁.₅ on 4H-SiC", "family": "amorphous insulators on GaN and silicon carbide", "design": {"channel": "4H-SiC", "host": "Ga", "guest": "Sc", "share": 0.1, "nitrogen": 0}, "what": "one periodic stack of amorphous Ga₀.₉Sc₀.₁O₁.₅ and 4H-SiC(0001), with two interfaces", "formula": "Ga41Sc5C120H24O81Si120", "method": "Quenched from the melt with the learned potential PET-MAD, and partly relaxed in r²SCAN with the channel's inner planes held. The barriers use this stack's line-up, HSE06 edges for the channel, and dielectric-dependent PBE0 edges for the vibrating glass. The channel is two mirrored halves, whose backs are capped with hydrogen and face each other across a gap.", "check_against_measurements": {"summary": "Barriers for holes were compared with 18 photoemission values from three groups, mostly of simple oxides on GaN. A change of insulator within one group's values was 0.63 eV off, against 1.03 eV for predicting no change, but among the metal oxides alone it was hardly better than predicting no change. Barriers for electrons failed the same check (1.6 eV off, no better than no change), and oxynitrides, the interface's own dipole and the other properties are unchecked.", "properties": {"barrier for holes": {"bar": "missed, with an error in a change of 0.63 eV, where 0.5 was allowed and predicting no change gives 1.03", "least_change_taken_as_resolved": "0.65 eV"}}, "failed": {"barrier for electrons": "an error in a change of 1.63 eV, against a bar of 0.50 and 1.60 for predicting no change"}}, "known_limit": "Against 12 measured cases on GaN and SiC, ten of this method's conduction edges were within about 0.8 eV, as often high as low. MgO's was about 3 eV too low, and that of an oxide of Al and Ti 1.5 eV too high. So a change in the barrier for electrons between insulators was no better than predicting none.", "caveats": ["By our own rule, a cell is partly crystallised if its cations' strongest Bragg peak is over half a perfect crystal's. Glassy ones have 0.15 to 0.4 of it, and some lie between.", "The hybrid's gaps of these glasses can miss those of real films by about 2 eV either way. Silica's is 9.9 eV against a measured 8.9 (Afanas'ev and Stesmans, 2000), and MgO's barriers on GaN are 2.3 eV for holes and 0.1 for electrons, against a measured 1.2 and 2.8 (Supardan and colleagues, 2019)."], "quench_ps": 14.1, "partly_crystallised": false, "strongest_bragg_peak_of_the_cations": 0.326, "barriers_ev": {"electrons": -0.694, "holes": 2.425}, "r2scan_gap_at_one_k_point_ev": 2.075, "largest_force_left_ev_angstrom": 0.091, "structure_from_learned_potential": {"lattice_angstrom": [[9.228, 5.328, 0.0], [-9.228, 5.328, 0.0], [0.0, 0.0, 45.041]], "sites_fractional": [["Si", 0.9977, 0.5009, 0.6092], ["Si", 0.1651, 0.8408, 0.61], ["Si", 0.995, 0.9996, 0.6075], ["Si", 0.1653, 0.3337, 0.608], ["Si", 0.3281, 0.6662, 0.6094], ["Si", 0.334, 0.1678, 0.6083], ["Si", 0.4952, 0.4994, 0.6087], ["Si", 0.659, 0.8299, 0.6083], ["Si", 0.497, 0.003, 0.6089], ["Si", 0.6659, 0.334, 0.6081], ["Si", 0.8309, 0.6675, 0.6088], ["Si", 0.8319, 0.1668, 0.6077], ["C", 0.1633, 0.6697, 0.5961], ["C", 0.3324, 0.0022, 0.5943], ["C", 0.1657, 0.167, 0.5946], ["C", 0.3301, 0.5007, 0.5943], ["C", 0.4945, 0.8337, 0.595], ["C", 0.4993, 0.335, 0.5946], ["C", 0.6624, 0.6656, 0.5947], ["C", 0.8279, 0.9981, 0.5944], ["C", 0.6658, 0.1672, 0.5942], ["C", 0.8325, 0.5004, 0.5948], ["C", 0.9976, 0.8347, 0.5944], ["C", 0.9989, 0.3343, 0.5946], ["Si", 0.166, 0.6674, 0.5534], ["Si", 0.3331, 0.0002, 0.5527], ["Si", 0.167, 0.1668, 0.5526], ["Si", 0.3327, 0.5003, 0.5526], ["Si", 0.4988, 0.8334, 0.5529], ["Si", 0.4999, 0.3337, 0.5526], ["Si", 0.6657, 0.6663, 0.5528], ["Si", 0.8321, 0.9993, 0.5524], ["Si", 0.6665, 0.1667, 0.5525], ["Si", 0.8334, 0.5001, 0.5528], ["Si", 0.9998, 0.8336, 0.5527], ["Si", 0.9998, 0.3336, 0.5526], ["C", 0.1667, 0.5, 0.5387], ["C", 0.3333, 0.8333, 0.5387], ["C", 0.1667, 1.0, 0.5387], ["C", 0.3333, 0.3333, 0.5387], ["C", 0.5, 0.6667, 0.5387], ["C", 0.5, 0.1667, 0.5387], ["C", 0.6667, 0.5, 0.5387], ["C", 0.8333, 0.8333, 0.5387], ["C", 0.6667, 1.0, 0.5387], ["C", 0.8333, 0.3333, 0.5387], ["C", 0.0, 0.6667, 0.5387], ["C", 0.0, 0.1667, 0.5387], ["Si", 0.1667, 0.5, 0.4966], ["Si", 0.3333, 0.8333, 0.4966], ["Si", 0.1667, 1.0, 0.4966], ["Si", 0.3333, 0.3333, 0.4966], ["Si", 0.5, 0.6667, 0.4966], ["Si", 0.5, 0.1667, 0.4966], ["Si", 0.6667, 0.5, 0.4966], ["Si", 0.8333, 0.8333, 0.4966], ["Si", 0.6667, 1.0, 0.4966], ["Si", 0.8333, 0.3333, 0.4966], ["Si", 0.0, 0.6667, 0.4966], ["Si", 0.0, 0.1667, 0.4966], ["C", 0.1667, 0.6667, 0.4826], ["C", 0.3333, 0.0, 0.4826], ["C", 0.1667, 0.1667, 0.4826], ["C", 0.3333, 0.5, 0.4826], ["C", 0.5, 0.8333, 0.4826], ["C", 0.5, 0.3333, 0.4826], ["C", 0.6667, 0.6667, 0.4826], ["C", 0.8333, 0.0, 0.4826], ["C", 0.6667, 0.1667, 0.4826], ["C", 0.8333, 0.5, 0.4826], ["C", 0.0, 0.8333, 0.4826], ["C", 0.0, 0.3333, 0.4826], ["Si", 0.1667, 0.6667, 0.4407], ["Si", 0.3333, 0.0, 0.4407], ["Si", 0.1667, 0.1667, 0.4407], ["Si", 0.3333, 0.5, 0.4407], ["Si", 0.5, 0.8333, 0.4407], ["Si", 0.5, 0.3333, 0.4407], ["Si", 0.6667, 0.6667, 0.4407], ["Si", 0.8333, 0.0, 0.4407], ["Si", 0.6667, 0.1667, 0.4407], ["Si", 0.8333, 0.5, 0.4407], ["Si", 0.0, 0.8333, 0.4407], ["Si", 0.0, 0.3333, 0.4407], ["C", 1.0, 0.5, 0.4269], ["C", 0.1667, 0.8333, 0.4269], ["C", 0.0, 0.0, 0.4269], ["C", 0.1667, 0.3333, 0.4269], ["C", 0.3333, 0.6667, 0.4269], ["C", 0.3333, 0.1667, 0.4269], ["C", 0.5, 0.5, 0.4269], ["C", 0.6667, 0.8333, 0.4269], ["C", 0.5, 1.0, 0.4269], ["C", 0.6667, 0.3333, 0.4269], ["C", 0.8333, 0.6667, 0.4269], ["C", 0.8333, 0.1667, 0.4269], ["Si", 1.0, 0.5, 0.3848], ["Si", 0.1667, 0.8333, 0.3848], ["Si", 0.0, 0.0, 0.3848], ["Si", 0.1667, 0.3333, 0.3848], ["Si", 0.3333, 0.6667, 0.3848], ["Si", 0.3333, 0.1667, 0.3848], ["Si", 0.5, 0.5, 0.3848], ["Si", 0.6667, 0.8333, 0.3848], ["Si", 0.5, 1.0, 0.3848], ["Si", 0.6667, 0.3333, 0.3848], ["Si", 0.8333, 0.6667, 0.3848], ["Si", 0.8333, 0.1667, 0.3848], ["C", 0.1667, 0.6667, 0.3708], ["C", 0.3333, 0.0, 0.3708], ["C", 0.1667, 0.1667, 0.3708], ["C", 0.3333, 0.5, 0.3708], ["C", 0.5, 0.8333, 0.3708], ["C", 0.5, 0.3333, 0.3708], ["C", 0.6667, 0.6667, 0.3708], ["C", 0.8333, 0.0, 0.3708], ["C", 0.6667, 0.1667, 0.3708], ["C", 0.8333, 0.5, 0.3708], ["C", 0.0, 0.8333, 0.3708], ["C", 0.0, 0.3333, 0.3708], ["H", 0.1667, 0.6667, 0.3471], ["H", 0.3333, 0.0, 0.3471], ["H", 0.1667, 0.1667, 0.3471], ["H", 0.3333, 0.5, 0.3471], ["H", 0.5, 0.8333, 0.3471], ["H", 0.5, 0.3333, 0.3471], ["H", 0.6667, 0.6667, 0.3471], ["H", 0.8333, 0.0, 0.3471], ["H", 0.6667, 0.1667, 0.3471], ["H", 0.8333, 0.5, 0.3471], ["H", 0.0, 0.8333, 0.3471], ["H", 0.0, 0.3333, 0.3471], ["Si", 0.9999, 0.5013, 0.0007], ["Si", 0.1652, 0.8329, 0.9999], ["Si", 0.9965, 0.9996, 0.9986], ["Si", 0.1702, 0.3359, 0.9991], ["Si", 0.332, 0.67, 0.9996], ["Si", 0.335, 0.1707, 0.9998], ["Si", 0.5019, 0.5021, 1.0], ["Si", 0.6693, 0.8407, 0.9989], ["Si", 0.4992, 0.0024, 0.0005], ["Si", 0.6673, 0.3366, 0.0012], ["Si", 0.8351, 0.6683, 0.0003], ["Si", 0.8314, 0.1677, 0.9996], ["C", 0.1657, 0.6674, 0.0146], ["C", 0.3323, 0.0016, 0.0134], ["C", 0.1664, 0.1672, 0.0128], ["C", 0.3353, 0.5034, 0.0135], ["C", 0.5003, 0.8357, 0.0133], ["C", 0.5007, 0.3357, 0.0146], ["C", 0.6684, 0.6709, 0.0128], ["C", 0.8336, 0.0035, 0.0141], ["C", 0.6657, 0.1685, 0.0143], ["C", 0.8337, 0.5019, 0.0145], ["C", 0.9999, 0.8345, 0.0137], ["C", 0.0011, 0.3338, 0.0131], ["Si", 0.1665, 0.6667, 0.056], ["Si", 0.3331, 0.0003, 0.0557], ["Si", 0.1664, 0.1666, 0.0553], ["Si", 0.3336, 0.5006, 0.0556], ["Si", 0.5003, 0.8336, 0.0556], ["Si", 0.4999, 0.3336, 0.0561], ["Si", 0.6671, 0.6677, 0.0555], ["Si", 0.8335, 0.0007, 0.0557], ["Si", 0.6665, 0.1667, 0.056], ["Si", 0.8335, 0.5005, 0.0562], ["Si", 0.0, 0.8335, 0.0557], ["Si", 0.0004, 0.3331, 0.0555], ["C", 0.1667, 0.5, 0.0698], ["C", 0.3333, 0.8333, 0.0698], ["C", 0.1667, 1.0, 0.0698], ["C", 0.3333, 0.3333, 0.0698], ["C", 0.5, 0.6667, 0.0698], ["C", 0.5, 0.1667, 0.0698], ["C", 0.6667, 0.5, 0.0698], ["C", 0.8333, 0.8333, 0.0698], ["C", 0.6667, 1.0, 0.0698], ["C", 0.8333, 0.3333, 0.0698], ["C", 0.0, 0.6667, 0.0698], ["C", 0.0, 0.1667, 0.0698], ["Si", 0.1667, 0.5, 0.1118], ["Si", 0.3333, 0.8333, 0.1118], ["Si", 0.1667, 1.0, 0.1118], ["Si", 0.3333, 0.3333, 0.1118], ["Si", 0.5, 0.6667, 0.1118], ["Si", 0.5, 0.1667, 0.1118], ["Si", 0.6667, 0.5, 0.1118], ["Si", 0.8333, 0.8333, 0.1118], ["Si", 0.6667, 1.0, 0.1118], ["Si", 0.8333, 0.3333, 0.1118], ["Si", 0.0, 0.6667, 0.1118], ["Si", 0.0, 0.1667, 0.1118], ["C", 0.1667, 0.6667, 0.1258], ["C", 0.3333, 0.0, 0.1258], ["C", 0.1667, 0.1667, 0.1258], ["C", 0.3333, 0.5, 0.1258], ["C", 0.5, 0.8333, 0.1258], ["C", 0.5, 0.3333, 0.1258], ["C", 0.6667, 0.6667, 0.1258], ["C", 0.8333, 0.0, 0.1258], ["C", 0.6667, 0.1667, 0.1258], ["C", 0.8333, 0.5, 0.1258], ["C", 0.0, 0.8333, 0.1258], ["C", 0.0, 0.3333, 0.1258], ["Si", 0.1667, 0.6667, 0.1677], ["Si", 0.3333, 0.0, 0.1677], ["Si", 0.1667, 0.1667, 0.1677], ["Si", 0.3333, 0.5, 0.1677], ["Si", 0.5, 0.8333, 0.1677], ["Si", 0.5, 0.3333, 0.1677], ["Si", 0.6667, 0.6667, 0.1677], ["Si", 0.8333, 0.0, 0.1677], ["Si", 0.6667, 0.1667, 0.1677], ["Si", 0.8333, 0.5, 0.1677], ["Si", 0.0, 0.8333, 0.1677], ["Si", 0.0, 0.3333, 0.1677], ["C", 1.0, 0.5, 0.1816], ["C", 0.1667, 0.8333, 0.1816], ["C", 0.0, 0.0, 0.1816], ["C", 0.1667, 0.3333, 0.1816], ["C", 0.3333, 0.6667, 0.1816], ["C", 0.3333, 0.1667, 0.1816], ["C", 0.5, 0.5, 0.1816], ["C", 0.6667, 0.8333, 0.1816], ["C", 0.5, 1.0, 0.1816], ["C", 0.6667, 0.3333, 0.1816], ["C", 0.8333, 0.6667, 0.1816], ["C", 0.8333, 0.1667, 0.1816], ["Si", 1.0, 0.5, 0.2236], ["Si", 0.1667, 0.8333, 0.2236], ["Si", 0.0, 0.0, 0.2236], ["Si", 0.1667, 0.3333, 0.2236], ["Si", 0.3333, 0.6667, 0.2236], ["Si", 0.3333, 0.1667, 0.2236], ["Si", 0.5, 0.5, 0.2236], ["Si", 0.6667, 0.8333, 0.2236], ["Si", 0.5, 1.0, 0.2236], ["Si", 0.6667, 0.3333, 0.2236], ["Si", 0.8333, 0.6667, 0.2236], ["Si", 0.8333, 0.1667, 0.2236], ["C", 0.1667, 0.6667, 0.2376], ["C", 0.3333, 0.0, 0.2376], ["C", 0.1667, 0.1667, 0.2376], ["C", 0.3333, 0.5, 0.2376], ["C", 0.5, 0.8333, 0.2376], ["C", 0.5, 0.3333, 0.2376], ["C", 0.6667, 0.6667, 0.2376], ["C", 0.8333, 0.0, 0.2376], ["C", 0.6667, 0.1667, 0.2376], ["C", 0.8333, 0.5, 0.2376], ["C", 0.0, 0.8333, 0.2376], ["C", 0.0, 0.3333, 0.2376], ["H", 0.1667, 0.6667, 0.2614], ["H", 0.3333, 0.0, 0.2614], ["H", 0.1667, 0.1667, 0.2614], ["H", 0.3333, 0.5, 0.2614], ["H", 0.5, 0.8333, 0.2614], ["H", 0.5, 0.3333, 0.2614], ["H", 0.6667, 0.6667, 0.2614], ["H", 0.8333, 0.0, 0.2614], ["H", 0.6667, 0.1667, 0.2614], ["H", 0.8333, 0.5, 0.2614], ["H", 0.0, 0.8333, 0.2614], ["H", 0.0, 0.3333, 0.2614], ["Ga", 0.6198, 0.7301, 0.7795], ["O", 0.1468, 0.0391, 0.865], ["O", 0.8361, 0.026, 0.6949], ["Ga", 0.4891, 0.1657, 0.939], ["O", 0.9677, 0.1333, 0.7517], ["O", 0.029, 0.9528, 0.7993], ["O", 0.368, 0.8173, 0.7523], ["O", 0.5038, 0.019, 0.6452], ["O", 0.7926, 0.3411, 0.864], ["Ga", 0.0622, 0.7262, 0.7197], ["O", 0.8134, 0.17, 0.9633], ["O", 0.7079, 0.4061, 0.8073], ["Ga", 0.5098, 0.6569, 0.6709], ["Ga", 0.5147, 0.2689, 0.7997], ["Ga", 0.1132, 0.9714, 0.6688], ["Ga", 0.1694, 0.004, 0.9069], ["O", 0.8388, 0.5103, 0.9163], ["O", 0.8315, 0.6682, 0.6438], ["O", 0.8598, 0.3721, 0.7504], ["Ga", 0.8545, 0.388, 0.7907], ["Ga", 0.9437, 0.7853, 0.7703], ["Sc", 0.3399, 0.6337, 0.7293], ["Ga", 0.323, 0.3311, 0.671], ["O", 0.9496, 0.7078, 0.8501], ["O", 0.6285, 0.4963, 0.8586], ["O", 0.6717, 0.3429, 0.9643], ["Sc", 0.0074, 0.3267, 0.7347], ["O", 0.8419, 0.912, 0.8519], ["O", 0.1714, 0.8666, 0.6456], ["O", 0.836, 0.6624, 0.963], ["O", 0.1541, 0.6749, 0.9173], ["O", 0.6544, 0.179, 0.9188], ["O", 0.9963, 0.4897, 0.6462], ["Ga", 0.1808, 0.2295, 0.872], ["O", 0.9216, 0.6453, 0.7971], ["O", 0.8065, 0.4847, 0.6942], ["O", 0.3906, 0.0526, 0.7101], ["Sc", 0.1722, 0.5029, 0.935], ["O", 0.6725, 0.0171, 0.858], ["Ga", 0.6811, 0.1762, 0.8408], ["O", 0.5949, 0.8691, 0.8012], ["O", 0.2827, 0.4052, 0.8535], ["O", 0.9901, 0.0075, 0.6439], ["O", 0.4956, 0.0051, 0.9634], ["O", 0.2331, 0.817, 0.8155], ["O", 0.7925, 0.8318, 0.759], ["O", 0.5077, 0.4931, 0.9636], ["Ga", 0.0718, 0.6527, 0.8258], ["O", 0.4599, 0.3112, 0.6937], ["Ga", 0.003, 0.689, 0.9366], ["Ga", 0.5046, 0.1809, 0.6708], ["Ga", 0.805, 0.6609, 0.6834], ["O", 0.1489, 0.2943, 0.8014], ["O", 0.2763, 0.2168, 0.7589], ["O", 0.0366, 0.4736, 0.8057], ["O", 0.5162, 0.3464, 0.9181], ["O", 0.3265, 0.5084, 0.6905], ["Ga", 0.5104, 0.6838, 0.9049], ["O", 0.5125, 0.6864, 0.8624], ["O", 0.1892, 0.3497, 0.9628], ["O", 0.9921, 0.4967, 0.9642], ["Ga", 0.0916, 0.127, 0.7798], ["Ga", 0.6112, 0.0326, 0.7829], ["O", 0.2129, 0.1995, 0.9109], ["O", 0.3435, 0.1748, 0.6451], ["Ga", 0.478, 0.5122, 0.8415], ["O", 0.1552, 0.1528, 0.6873], ["O", 0.9829, 0.9882, 0.9632], ["Ga", 0.0037, 0.9002, 0.8406], ["Ga", 0.1632, 0.5239, 0.6717], ["Ga", 0.3438, 0.3486, 0.9377], ["Ga", 0.3196, 0.4041, 0.7757], ["O", 0.3485, 0.5075, 0.9156], ["O", 0.3508, 0.1877, 0.9632], ["O", 0.5725, 0.3342, 0.7525], ["O", 0.4386, 0.3914, 0.8063], ["O", 0.0999, 0.5437, 0.8577], ["O", 0.6582, 0.6726, 0.8157], ["Ga", 0.2804, 0.8855, 0.7788], ["Ga", 0.8413, 0.8658, 0.9356], ["O", 0.9946, 0.8431, 0.9162], ["O", 0.8368, 0.1647, 0.6446], ["O", 0.7589, 0.1864, 0.8035], ["O", 0.6667, 0.327, 0.6444], ["O", 0.4781, 0.4936, 0.6451], ["Sc", 0.6557, 0.9915, 0.6713], ["Ga", 0.406, 0.217, 0.7303], ["O", 0.4575, 0.0748, 0.7833], ["O", 0.9819, 0.3637, 0.9142], ["O", 0.2004, 0.4461, 0.7493], ["O", 0.9988, 0.3361, 0.6895], ["Ga", 0.6482, 0.8391, 0.8396], ["O", 0.4606, 0.5935, 0.7613], ["Ga", 0.9564, 0.4723, 0.8855], ["O", 0.6669, 0.1782, 0.6896], ["Ga", 0.1085, 0.3906, 0.8337], ["O", 0.6804, 0.6879, 0.9184], ["O", 0.0088, 0.2251, 0.8608], ["O", 0.1632, 0.8237, 0.9636], ["Ga", 0.3245, 0.831, 0.9355], ["O", 0.8109, 0.0018, 0.9134], ["O", 0.5168, 0.1945, 0.8424], ["Ga", 0.7725, 0.5867, 0.8274], ["Ga", 0.4794, 0.9538, 0.7232], ["Sc", 0.606, 0.3238, 0.8787], ["O", 0.6807, 0.8621, 0.9628], ["O", 0.6389, 0.8228, 0.6446], ["Ga", 0.6703, 0.5236, 0.9371], ["O", 0.1632, 0.33, 0.645], ["O", 0.494, 0.8436, 0.9173], ["O", 0.8778, 0.643, 0.7391], ["O", 0.4998, 0.8257, 0.698], ["Ga", 0.7475, 0.4465, 0.7336], ["Ga", 0.6593, 0.0053, 0.936], ["Ga", 0.8494, 0.0617, 0.8752], ["O", 0.3363, 0.0034, 0.9173], ["Ga", 0.8268, 0.3309, 0.94], ["O", 0.3216, 0.6543, 0.6459], ["Ga", 0.8243, 0.3464, 0.6708], ["Ga", 0.9944, 0.1642, 0.6705], ["O", 0.6574, 0.0171, 0.7444], ["Ga", 0.8083, 0.9779, 0.7339], ["O", 0.9975, 0.8184, 0.6942], ["O", 0.6515, 0.6717, 0.6962], ["O", 0.1314, 0.859, 0.7526], ["O", 0.3188, 0.6751, 0.9636], ["O", 0.1567, 0.6304, 0.707]]}, "structure_after_r2scan": {"lattice_angstrom": [[9.228, 5.328, 0.0], [-9.228, 5.328, 0.0], [0.0, 0.0, 45.041]], "sites_fractional": [["Si", 0.9994, 0.4994, 0.6091], ["Si", 0.1665, 0.8393, 0.61], ["Si", 0.9964, 0.9977, 0.6074], ["Si", 0.1669, 0.3321, 0.6078], ["Si", 0.3297, 0.6644, 0.6095], ["Si", 0.3361, 0.1668, 0.6081], ["Si", 0.4972, 0.4977, 0.6085], ["Si", 0.6609, 0.8284, 0.6083], ["Si", 0.499, 0.0014, 0.6089], ["Si", 0.6676, 0.3329, 0.6079], ["Si", 0.8325, 0.666, 0.6089], ["Si", 0.8335, 0.1654, 0.6075], ["C", 0.165, 0.6685, 0.5962], ["C", 0.334, 0.0007, 0.5944], ["C", 0.1668, 0.1653, 0.5948], ["C", 0.3319, 0.4994, 0.5944], ["C", 0.4961, 0.8322, 0.5952], ["C", 0.5009, 0.3338, 0.5945], ["C", 0.6643, 0.6643, 0.5949], ["C", 0.8295, 0.9969, 0.5945], ["C", 0.6671, 0.1659, 0.5942], ["C", 0.8339, 0.4995, 0.5948], ["C", 0.9987, 0.8331, 0.5945], ["C", 0.0004, 0.333, 0.5946], ["Si", 0.1663, 0.6672, 0.5534], ["Si", 0.3334, 1.0, 0.5527], ["Si", 0.167, 0.1664, 0.5526], ["Si", 0.333, 0.5, 0.5526], ["Si", 0.4988, 0.833, 0.5529], ["Si", 0.5003, 0.3336, 0.5526], ["Si", 0.666, 0.6661, 0.5528], ["Si", 0.8322, 0.999, 0.5525], ["Si", 0.6667, 0.1663, 0.5525], ["Si", 0.8337, 0.4999, 0.5528], ["Si", 0.9999, 0.8332, 0.5527], ["Si", 0.0001, 0.3335, 0.5526], ["C", 0.1667, 0.5, 0.5387], ["C", 0.3333, 0.8333, 0.5387], ["C", 0.1667, 1.0, 0.5387], ["C", 0.3333, 0.3333, 0.5387], ["C", 0.5, 0.6667, 0.5387], ["C", 0.5, 0.1667, 0.5387], ["C", 0.6667, 0.5, 0.5387], ["C", 0.8333, 0.8333, 0.5387], ["C", 0.6667, 1.0, 0.5387], ["C", 0.8333, 0.3333, 0.5387], ["C", 0.0, 0.6667, 0.5387], ["C", 0.0, 0.1667, 0.5387], ["Si", 0.1667, 0.5, 0.4966], ["Si", 0.3333, 0.8333, 0.4966], ["Si", 0.1667, 1.0, 0.4966], ["Si", 0.3333, 0.3333, 0.4966], ["Si", 0.5, 0.6667, 0.4966], ["Si", 0.5, 0.1667, 0.4966], ["Si", 0.6667, 0.5, 0.4966], ["Si", 0.8333, 0.8333, 0.4966], ["Si", 0.6667, 1.0, 0.4966], ["Si", 0.8333, 0.3333, 0.4966], ["Si", 0.0, 0.6667, 0.4966], ["Si", 0.0, 0.1667, 0.4966], ["C", 0.1667, 0.6667, 0.4826], ["C", 0.3333, 0.0, 0.4826], ["C", 0.1667, 0.1667, 0.4826], ["C", 0.3333, 0.5, 0.4826], ["C", 0.5, 0.8333, 0.4826], ["C", 0.5, 0.3333, 0.4826], ["C", 0.6667, 0.6667, 0.4826], ["C", 0.8333, 0.0, 0.4826], ["C", 0.6667, 0.1667, 0.4826], ["C", 0.8333, 0.5, 0.4826], ["C", 0.0, 0.8333, 0.4826], ["C", 0.0, 0.3333, 0.4826], ["Si", 0.1667, 0.6667, 0.4407], ["Si", 0.3333, 0.0, 0.4407], ["Si", 0.1667, 0.1667, 0.4407], ["Si", 0.3333, 0.5, 0.4407], ["Si", 0.5, 0.8333, 0.4407], ["Si", 0.5, 0.3333, 0.4407], ["Si", 0.6667, 0.6667, 0.4407], ["Si", 0.8333, 0.0, 0.4407], ["Si", 0.6667, 0.1667, 0.4407], ["Si", 0.8333, 0.5, 0.4407], ["Si", 0.0, 0.8333, 0.4407], ["Si", 0.0, 0.3333, 0.4407], ["C", 1.0, 0.5, 0.4269], ["C", 0.1667, 0.8333, 0.4269], ["C", 0.0, 0.0, 0.4269], ["C", 0.1667, 0.3333, 0.4269], ["C", 0.3333, 0.6667, 0.4269], ["C", 0.3333, 0.1667, 0.4269], ["C", 0.5, 0.5, 0.4269], ["C", 0.6667, 0.8333, 0.4269], ["C", 0.5, 1.0, 0.4269], ["C", 0.6667, 0.3333, 0.4269], ["C", 0.8333, 0.6667, 0.4269], ["C", 0.8333, 0.1667, 0.4269], ["Si", 1.0, 0.5, 0.3848], ["Si", 0.1667, 0.8333, 0.3848], ["Si", 0.0, 0.0, 0.3848], ["Si", 0.1667, 0.3333, 0.3848], ["Si", 0.3333, 0.6667, 0.3848], ["Si", 0.3333, 0.1667, 0.3848], ["Si", 0.5, 0.5, 0.3848], ["Si", 0.6667, 0.8333, 0.3848], ["Si", 0.5, 1.0, 0.3848], ["Si", 0.6667, 0.3333, 0.3848], ["Si", 0.8333, 0.6667, 0.3848], ["Si", 0.8333, 0.1667, 0.3848], ["C", 0.1667, 0.6667, 0.3708], ["C", 0.3333, 0.0, 0.3708], ["C", 0.1667, 0.1667, 0.3708], ["C", 0.3333, 0.5, 0.3708], ["C", 0.5, 0.8333, 0.3708], ["C", 0.5, 0.3333, 0.3708], ["C", 0.6667, 0.6667, 0.3708], ["C", 0.8333, 0.0, 0.3708], ["C", 0.6667, 0.1667, 0.3708], ["C", 0.8333, 0.5, 0.3708], ["C", 0.0, 0.8333, 0.3708], ["C", 0.0, 0.3333, 0.3708], ["H", 0.1667, 0.6667, 0.3471], ["H", 0.3333, 0.0, 0.3471], ["H", 0.1667, 0.1667, 0.3471], ["H", 0.3333, 0.5, 0.3471], ["H", 0.5, 0.8333, 0.3471], ["H", 0.5, 0.3333, 0.3471], ["H", 0.6667, 0.6667, 0.3471], ["H", 0.8333, 0.0, 0.3471], ["H", 0.6667, 0.1667, 0.3471], ["H", 0.8333, 0.5, 0.3471], ["H", 0.0, 0.8333, 0.3471], ["H", 0.0, 0.3333, 0.3471], ["Si", 0.0, 0.4996, 0.0009], ["Si", 0.1654, 0.8308, 0.9999], ["Si", 0.9972, 0.9976, 0.9986], ["Si", 0.1704, 0.3335, 0.9993], ["Si", 0.3321, 0.6679, 0.9997], ["Si", 0.3353, 0.1685, 0.0], ["Si", 0.5022, 0.4999, 0.0], ["Si", 0.6696, 0.8383, 0.9991], ["Si", 0.4999, 0.0001, 0.0006], ["Si", 0.6674, 0.3344, 0.0013], ["Si", 0.835, 0.6661, 0.0004], ["Si", 0.8316, 0.1657, 0.9997], ["C", 0.1661, 0.6658, 0.0145], ["C", 0.3327, 0.9997, 0.0132], ["C", 0.1666, 0.1653, 0.0128], ["C", 0.3356, 0.5017, 0.0134], ["C", 0.5006, 0.8337, 0.0133], ["C", 0.501, 0.3338, 0.0146], ["C", 0.6684, 0.6689, 0.0128], ["C", 0.8341, 0.0018, 0.014], ["C", 0.666, 0.1668, 0.0142], ["C", 0.8338, 0.5001, 0.0145], ["C", 0.0002, 0.8327, 0.0137], ["C", 0.0013, 0.3322, 0.013], ["Si", 0.1663, 0.6663, 0.056], ["Si", 0.3329, 0.9999, 0.0557], ["Si", 0.1663, 0.1662, 0.0553], ["Si", 0.3338, 0.5004, 0.0556], ["Si", 0.5002, 0.8333, 0.0556], ["Si", 0.5, 0.3333, 0.0561], ["Si", 0.667, 0.6673, 0.0555], ["Si", 0.8335, 0.0005, 0.0557], ["Si", 0.6663, 0.1664, 0.056], ["Si", 0.8335, 0.5002, 0.0562], ["Si", 1.0, 0.8331, 0.0556], ["Si", 0.0003, 0.3327, 0.0555], ["C", 0.1667, 0.5, 0.0698], ["C", 0.3333, 0.8333, 0.0698], ["C", 0.1667, 1.0, 0.0698], ["C", 0.3333, 0.3333, 0.0698], ["C", 0.5, 0.6667, 0.0698], ["C", 0.5, 0.1667, 0.0698], ["C", 0.6667, 0.5, 0.0698], ["C", 0.8333, 0.8333, 0.0698], ["C", 0.6667, 1.0, 0.0698], ["C", 0.8333, 0.3333, 0.0698], ["C", 0.0, 0.6667, 0.0698], ["C", 0.0, 0.1667, 0.0698], ["Si", 0.1667, 0.5, 0.1118], ["Si", 0.3333, 0.8333, 0.1118], ["Si", 0.1667, 1.0, 0.1118], ["Si", 0.3333, 0.3333, 0.1118], ["Si", 0.5, 0.6667, 0.1118], ["Si", 0.5, 0.1667, 0.1118], ["Si", 0.6667, 0.5, 0.1118], ["Si", 0.8333, 0.8333, 0.1118], ["Si", 0.6667, 1.0, 0.1118], ["Si", 0.8333, 0.3333, 0.1118], ["Si", 0.0, 0.6667, 0.1118], ["Si", 0.0, 0.1667, 0.1118], ["C", 0.1667, 0.6667, 0.1258], ["C", 0.3333, 0.0, 0.1258], ["C", 0.1667, 0.1667, 0.1258], ["C", 0.3333, 0.5, 0.1258], ["C", 0.5, 0.8333, 0.1258], ["C", 0.5, 0.3333, 0.1258], ["C", 0.6667, 0.6667, 0.1258], ["C", 0.8333, 0.0, 0.1258], ["C", 0.6667, 0.1667, 0.1258], ["C", 0.8333, 0.5, 0.1258], ["C", 0.0, 0.8333, 0.1258], ["C", 0.0, 0.3333, 0.1258], ["Si", 0.1667, 0.6667, 0.1677], ["Si", 0.3333, 0.0, 0.1677], ["Si", 0.1667, 0.1667, 0.1677], ["Si", 0.3333, 0.5, 0.1677], ["Si", 0.5, 0.8333, 0.1677], ["Si", 0.5, 0.3333, 0.1677], ["Si", 0.6667, 0.6667, 0.1677], ["Si", 0.8333, 0.0, 0.1677], ["Si", 0.6667, 0.1667, 0.1677], ["Si", 0.8333, 0.5, 0.1677], ["Si", 0.0, 0.8333, 0.1677], ["Si", 0.0, 0.3333, 0.1677], ["C", 1.0, 0.5, 0.1816], ["C", 0.1667, 0.8333, 0.1816], ["C", 0.0, 0.0, 0.1816], ["C", 0.1667, 0.3333, 0.1816], ["C", 0.3333, 0.6667, 0.1816], ["C", 0.3333, 0.1667, 0.1816], ["C", 0.5, 0.5, 0.1816], ["C", 0.6667, 0.8333, 0.1816], ["C", 0.5, 1.0, 0.1816], ["C", 0.6667, 0.3333, 0.1816], ["C", 0.8333, 0.6667, 0.1816], ["C", 0.8333, 0.1667, 0.1816], ["Si", 1.0, 0.5, 0.2236], ["Si", 0.1667, 0.8333, 0.2236], ["Si", 0.0, 0.0, 0.2236], ["Si", 0.1667, 0.3333, 0.2236], ["Si", 0.3333, 0.6667, 0.2236], ["Si", 0.3333, 0.1667, 0.2236], ["Si", 0.5, 0.5, 0.2236], ["Si", 0.6667, 0.8333, 0.2236], ["Si", 0.5, 1.0, 0.2236], ["Si", 0.6667, 0.3333, 0.2236], ["Si", 0.8333, 0.6667, 0.2236], ["Si", 0.8333, 0.1667, 0.2236], ["C", 0.1667, 0.6667, 0.2376], ["C", 0.3333, 0.0, 0.2376], ["C", 0.1667, 0.1667, 0.2376], ["C", 0.3333, 0.5, 0.2376], ["C", 0.5, 0.8333, 0.2376], ["C", 0.5, 0.3333, 0.2376], ["C", 0.6667, 0.6667, 0.2376], ["C", 0.8333, 0.0, 0.2376], ["C", 0.6667, 0.1667, 0.2376], ["C", 0.8333, 0.5, 0.2376], ["C", 0.0, 0.8333, 0.2376], ["C", 0.0, 0.3333, 0.2376], ["H", 0.1667, 0.6667, 0.2614], ["H", 0.3333, 0.0, 0.2614], ["H", 0.1667, 0.1667, 0.2614], ["H", 0.3333, 0.5, 0.2614], ["H", 0.5, 0.8333, 0.2614], ["H", 0.5, 0.3333, 0.2614], ["H", 0.6667, 0.6667, 0.2614], ["H", 0.8333, 0.0, 0.2614], ["H", 0.6667, 0.1667, 0.2614], ["H", 0.8333, 0.5, 0.2614], ["H", 0.0, 0.8333, 0.2614], ["H", 0.0, 0.3333, 0.2614], ["Ga", 0.6283, 0.7147, 0.7802], ["O", 0.1549, 0.0286, 0.866], ["O", 0.8442, 0.0273, 0.6956], ["Ga", 0.4912, 0.1606, 0.9397], ["O", 0.9757, 0.1118, 0.7523], ["O", 0.0353, 0.9383, 0.8007], ["O", 0.375, 0.8011, 0.7531], ["O", 0.5085, 0.0167, 0.6454], ["O", 0.8063, 0.335, 0.8645], ["Ga", 0.0717, 0.7195, 0.7199], ["O", 0.8139, 0.1664, 0.9632], ["O", 0.7214, 0.3929, 0.8073], ["Ga", 0.516, 0.6543, 0.6709], ["Ga", 0.5269, 0.2559, 0.8008], ["Ga", 0.1119, 0.9641, 0.6692], ["Ga", 0.1712, 0.9962, 0.9083], ["O", 0.8398, 0.5019, 0.9164], ["O", 0.8356, 0.667, 0.644], ["O", 0.8717, 0.357, 0.7501], ["Ga", 0.8683, 0.3759, 0.7903], ["Ga", 0.9538, 0.7718, 0.7714], ["Sc", 0.3416, 0.6158, 0.7298], ["Ga", 0.3303, 0.3248, 0.6707], ["O", 0.9602, 0.6947, 0.8514], ["O", 0.6388, 0.4817, 0.8591], ["O", 0.6717, 0.3384, 0.9642], ["Sc", 0.0116, 0.3015, 0.7336], ["O", 0.852, 0.9009, 0.8534], ["O", 0.1729, 0.8646, 0.6456], ["O", 0.8361, 0.6587, 0.963], ["O", 0.1531, 0.6674, 0.917], ["O", 0.656, 0.1745, 0.9185], ["O", 0.9995, 0.4868, 0.6463], ["Ga", 0.1928, 0.2209, 0.8722], ["O", 0.9336, 0.6336, 0.7985], ["O", 0.8125, 0.4796, 0.6941], ["O", 0.4, 0.0411, 0.712], ["Sc", 0.1755, 0.4971, 0.9356], ["O", 0.6855, 0.0095, 0.8579], ["Ga", 0.6978, 0.1711, 0.8409], ["O", 0.6068, 0.8562, 0.8019], ["O", 0.2955, 0.3958, 0.8534], ["O", 0.9911, 0.0031, 0.6441], ["O", 0.4978, 0.0014, 0.9633], ["O", 0.2438, 0.8048, 0.8158], ["O", 0.7992, 0.813, 0.759], ["O", 0.5083, 0.4884, 0.9635], ["Ga", 0.0841, 0.6418, 0.8268], ["O", 0.4639, 0.3004, 0.6943], ["Ga", 0.0035, 0.6815, 0.9374], ["Ga", 0.5127, 0.1783, 0.67], ["Ga", 0.8092, 0.653, 0.6834], ["O", 0.1588, 0.2805, 0.8018], ["O", 0.2865, 0.2024, 0.7597], ["O", 0.0483, 0.4622, 0.8064], ["O", 0.518, 0.3398, 0.9178], ["O", 0.3335, 0.5018, 0.6905], ["Ga", 0.5124, 0.6767, 0.9049], ["O", 0.5222, 0.6764, 0.8626], ["O", 0.1899, 0.3453, 0.9629], ["O", 0.9926, 0.4951, 0.9641], ["Ga", 0.1012, 0.1118, 0.7805], ["Ga", 0.6247, 0.02, 0.7835], ["O", 0.2156, 0.1919, 0.9116], ["O", 0.3494, 0.1754, 0.645], ["Ga", 0.4918, 0.5017, 0.8418], ["O", 0.1589, 0.1483, 0.6872], ["O", 0.9845, 0.9844, 0.9632], ["Ga", 0.0122, 0.8868, 0.8421], ["Ga", 0.1689, 0.5178, 0.6713], ["Ga", 0.3456, 0.3425, 0.9382], ["Ga", 0.3276, 0.3882, 0.7762], ["O", 0.3502, 0.5014, 0.9158], ["O", 0.3519, 0.1834, 0.9633], ["O", 0.5852, 0.323, 0.7526], ["O", 0.4503, 0.3779, 0.8067], ["O", 0.1127, 0.5343, 0.8583], ["O", 0.6696, 0.6593, 0.8165], ["Ga", 0.2919, 0.8746, 0.7793], ["Ga", 0.8423, 0.8583, 0.9363], ["O", 0.9954, 0.8355, 0.9167], ["O", 0.84, 0.163, 0.6446], ["O", 0.7733, 0.1751, 0.8036], ["O", 0.6707, 0.3256, 0.6443], ["O", 0.4833, 0.4907, 0.6453], ["Sc", 0.6615, 0.989, 0.6714], ["Ga", 0.4179, 0.2062, 0.7308], ["O", 0.4708, 0.0623, 0.7844], ["O", 0.9857, 0.3576, 0.9149], ["O", 0.2049, 0.4247, 0.7486], ["O", 0.0061, 0.3322, 0.6893], ["Ga", 0.66, 0.8298, 0.8403], ["O", 0.4641, 0.5794, 0.7629], ["Ga", 0.9687, 0.4708, 0.8861], ["O", 0.6745, 0.1775, 0.6895], ["Ga", 0.1191, 0.3791, 0.8342], ["O", 0.6819, 0.681, 0.9185], ["O", 0.0205, 0.2151, 0.861], ["O", 0.1639, 0.8187, 0.9635], ["Ga", 0.3263, 0.8251, 0.9356], ["O", 0.8135, 0.9947, 0.9138], ["O", 0.5313, 0.1852, 0.8429], ["Ga", 0.7829, 0.5717, 0.8283], ["Ga", 0.4848, 0.9383, 0.7242], ["Sc", 0.6171, 0.3104, 0.8803], ["O", 0.6814, 0.8576, 0.9628], ["O", 0.6431, 0.8211, 0.6448], ["Ga", 0.6705, 0.5167, 0.9374], ["O", 0.1668, 0.3275, 0.6451], ["O", 0.4959, 0.8369, 0.9172], ["O", 0.892, 0.6286, 0.7407], ["O", 0.5074, 0.8187, 0.6976], ["Ga", 0.7601, 0.4334, 0.7336], ["Ga", 0.6621, 0.9995, 0.9363], ["Ga", 0.8601, 0.0537, 0.8758], ["O", 0.3396, 0.9977, 0.9177], ["Ga", 0.8294, 0.3274, 0.9402], ["O", 0.3245, 0.651, 0.6461], ["Ga", 0.8305, 0.343, 0.67], ["Ga", 0.0003, 0.1617, 0.6695], ["O", 0.6651, 0.0002, 0.7448], ["Ga", 0.8153, 0.9594, 0.7336], ["O", 0.0012, 0.811, 0.6952], ["O", 0.6585, 0.6687, 0.6964], ["O", 0.1413, 0.849, 0.7535], ["O", 0.3192, 0.6715, 0.9635], ["O", 0.1669, 0.6252, 0.707]]}, "definitions": "The barrier for holes is the channel's valence edge less the insulator's, and that for electrons is the insulator's conduction edge less the channel's. By our own rule, the glass's valence edge passes over one filled level for every 20 anions, which in oxides usually puts it 0.2 to 0.7 eV under the highest, and with nitrogen can put it further. Its conduction edge passes over up to as many empty levels that are spread over fewer than ten atoms.", "run_times": ["r²SCAN and HSE06 on the channel's crystal (8 atoms): 8 s on 16 vCPUs (Intel Xeon).", "melt, quench and vibrations of the glass with PET-MAD, 6 runs (125 atoms): 2,678 to 3,683 s each on 4 vCPUs (AMD EPYC).", "r²SCAN relaxation of the glass in the DFT code, 6 runs (125 atoms): 161 to 437 s each on 16 vCPUs (AMD EPYC, Intel Xeon).", "levels of the glass in the DFT code, once with HSE06 and twice with dielectric-dependent PBE0, 6 runs (125 atoms): 468 to 979 s each on 16 vCPUs (AMD EPYC, Intel Xeon).", "melt and quench of the insulator on the channel with PET-MAD, 10 runs (295 atoms): 1,251 to 1,801 s each on 16 vCPUs (AMD EPYC, Intel Xeon).", "r²SCAN relaxation of the stack in the DFT code, 10 runs (391 atoms): 218 to 850 s each on 16 vCPUs (Intel Xeon)."]}